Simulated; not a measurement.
{"formula": "SrNi2In", "space_group": "R3m", "property": "plasma frequency and Fermi velocity", "method": {"name": "r²SCAN", "program": "The DFT code and BoltzTraP2 26.3.1", "known_error": "In our tests on 28 metals, its plasma frequencies missed the measured ones by 13% in the median and were mostly too high, most of all in the magnets Fe and FeSn, at 1.7 and 2.6 times the measured."}, "notes": ["BoltzTraP2 interpolated the bands from 264 irreducible k-points. The sums over the Fermi surface are at 300 K, without spin–orbit coupling. The plasma frequency is Drude's, unscreened. All electrons are taken to have one mean free path λ, which isn't calculated. Correlations that make electrons heavier are left out.", "These are the figures of the magnetic order that is given, and can change much with that order."], "caution": "The crystal's structure or ground state is in some doubt; see the notes after the results.", "structure": {"cell": {"a": 4.106, "c": 17.9}, "sites": [["Sr", "3a", 0, 0, 0], ["Ni", "3a", 0, 0, 0.213], ["Ni", "3a", 0, 0, 0.5452], ["In", "3a", 0, 0, 0.8103]], "relaxed_in": "r²SCAN", "starting_structure": "a calculated one from the Alexandria database"}, "values": {"plasma_frequency_eV": 3.39, "rms_fermi_velocity_1e5_m_per_s": 4.14, "resistivity_times_mean_free_path_1e-16_ohm_m2": 21.6, "lowest_plasma_frequency_eV": 2.26, "highest_plasma_frequency_eV": 3.83, "resistivity_times_mean_free_path_along_best_axis_1e-16_ohm_m2": 17.9, "resistivity_times_mean_free_path_along_worst_axis_1e-16_ohm_m2": 37.6, "spin_polarisation_of_current_percent": 66}, "ground_state": {"method": "r²SCAN", "program": "dft", "energy_above_hull_meV_per_atom": 133, "magnetic_order": "ferromagnetic", "kind_of_order_is_decided_in_this_method": false}, "notes_on_the_results": {"notes": ["The plasma frequency is 3.83 eV in the ab plane and 2.26 along c, with a root mean square of 3.39.", "The resistivity times λ is 17.9 × 10⁻¹⁶ Ω m² in the ab plane and 37.6 along c, with a harmonic mean of 21.6.", "The mean plasma frequency is 3.09 eV for the majority spin and 1.40 eV for the minority spin, which add in squares. In these sums the two spins have 0.24 and 0.32 states per eV and atom, with root-mean-square velocities of 5.81 and 2.25 × 10⁵ m/s. With one relaxation time, the current's spin polarisation is 66%, in favour of the majority spin.", "The remaining notes are on the crystal's structure and ground state.", "Another structure of this formula, one from OQMD in space group Pmma, lies 54 meV per atom below the crystal.", "The magnetic order is undecided, since the lowest states are too close to rank with confidence. DFT often gives a metal weak moments that the real one lacks, so this one's may not be real."]}, "run_times": {"this_property": ["r²SCAN single point with band energies, 3 runs (4 atoms, 2,704 k-points, spin-polarised): from 21 s (bands at 98 k-points) to 30 s (bands at 264 k-points) on 16 vCPUs (Intel Xeon), summing to 73 s.", "BoltzTraP2, band interpolation and Boltzmann transport, 2 runs (4 atoms, 6 bands): 12 s (98 irreducible k-points) and 13 s (264 irreducible k-points) on 4 vCPUs (AMD EPYC).", "Together these used 21 vCPU-minutes."]}}